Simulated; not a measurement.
{"formula": "YCo2Ga", "space_group": "Pmma", "property": "magnetocrystalline anisotropy and orbital moments", "method": {"name": "r²SCAN with spin–orbit coupling, in the projected form, by second variation, summed by tetrahedra, without the spins' canting", "program": "dft", "known_error": "On 20 ferromagnetic metals in our tests, given their measured structures and orders, it had the measured easy direction for 16 and the anisotropy constant within a factor of two for 10, but another order can reverse its sign. r²SCAN has no unique form for spins that can tilt. On 60 random magnets with small cells, in the DFT code but with smearing, older PAW data and coarser k-meshes, the spin–orbit part in its multicollinear form, which we trust less, differed from the projected form's by a median of 21%, and had the other sign for 6."}, "notes": ["The anisotropy is for 0 K, and includes the dipolar energy. We haven't tested the orbital moments against measurements.", "The remaining notes are on the crystal's structure and ground state.", "r²SCAN puts the magnetic metals Cr, Fe and Co too low in energy beside many of their compounds, so one that has been made can seem unstable, most of all where that element is among its competing phases.", "r²SCAN can give a metal moments that are too large, or that the real one lacks, and can choose the wrong order."], "caution": "The crystal's structure or ground state is in some doubt; see the notes after the results.", "values": {"anisotropy_constant_MJ_per_m3": 0.15, "anisotropy_energy_meV_per_magnetic_atom": 0.031, "easy_axis": "b", "hard_axis": "c", "direction_is_clear_of_the_k_point_error": true, "orbital_moments_μB": {"spins along b": {"Y": -0.018, "Co1": 0.083, "Co2": 0.089, "Ga": 0.0}, "spins along a": {"Y": -0.007, "Co1": 0.085, "Co2": 0.078, "Ga": -0.004}}}, "structure": {"cell": {"a": 4.871, "b": 3.952, "c": 6.854}, "sites": [["Y", "2e", 0.25, 0, 0.3148], ["Co", "2b", 0, 0.5, 0], ["Co", "2e", 0.25, 0, 0.9027], ["Ga", "2f", 0.25, 0.5, 0.6659]], "relaxed_in": "r²SCAN", "starting_structure": "a calculated one from the Alexandria database"}, "ground_state": {"method": "r²SCAN", "program": "dft", "energy_above_hull_meV_per_atom": 38, "magnetic_order": "antiferromagnetic", "kind_of_order_is_decided_in_this_method": false}, "notes_on_the_results": {"notes": ["In the calculated order, spins are parallel out to 4.87 Å, and opposed in all of the Co2–Co2 pairs at 6.03 Å and in none of the Co1–Co2 pairs at 6.09 Å. An element's sites are numbered as they come in the structure. The real crystal's pattern can be another.", "Spin–orbit coupling is added to the collinear state by second variation. In r²SCAN the spin moments within atomic spheres are Y ±0.10, Co1 ±1.90, Co2 ±1.69 μB.", "The easiest direction is b. Spins along a cost 0.0312 meV per magnetic atom more, and along c, the hardest, 0.3406. The barrier between the first two is K = 0.151 MJ/m³, to within about 0.033 from the k-points and how they are summed.", "In meV per magnetic atom, the energy along a less that along b is made of +0.0164 from spin–orbit coupling in second variation with smearing, +0.0103 from removing the smearing and +0.0044 from the dipolar fields between the atoms (without a sample's shape). Half the change in each element's spin–orbit energy is Y +0.0425, Co −0.0238, Ga −0.0069. That splits what two elements cause together equally between them, and would add up to the first part if second order were exact. The shares leave out what removing the smearing adds, so they are at best a rough guide to which element causes the anisotropy.", "Orbital moments are means over a site's atoms, projected on orthogonalised (Löwdin) atomic orbitals, in second variation, and positive where parallel to the atom's spin.", "The dipolar part is summed over the spin density of the run without spin–orbit coupling. It leaves out each atom's field on itself, taking an atom to be all the points that lie nearest to it. With touching spheres as the atoms, it would be +0.0049 meV per magnetic atom, in place of +0.0044.", "In its projected form, r²SCAN sees the spin density only along the direction that is being tested, so a tilt of the spins away from that direction has no exchange field. Symmetry lets the spins cant when they lie along some of these directions. The projected form leaves out the energy of that canting, which can exceed the whole anisotropy, and reverse its sign.", "The finest k-mesh has 1,152 points. The directions' energies are summed on it by tetrahedra, which have no smearing but converge more slowly with the k-mesh. The density, the spin and orbital moments and the elements' shares have a Gaussian smearing of 0.1 eV. The PAW data and the cutoff, of 561 eV, are the defaults of the DFT code.", "The remaining notes are on the crystal's structure and ground state.", "The magnetic order is undecided, since the lowest states are too close to rank with confidence."]}, "run_times": {"this_property": ["r²SCAN single point (16 atoms, 144 k-points, spin-polarised): 55 s on 8 vCPUs (Intel Xeon).", "NumPy and SciPy, dipolar sum over the spin density: 11 s on 8 vCPUs (Intel Xeon).", "r²SCAN single point with force-theorem magnetic anisotropy, continued from the converged state (16 atoms, 144 k-points, 1,152-point k-mesh for the non-self-consistent bands, spin-polarised): 12 min on 8 vCPUs (Intel Xeon).", "Together these used 1.8 vCPU-hours."]}}